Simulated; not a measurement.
{"material": "amorphous SiO₂/largely crystalline HfO₂ with an oxide layer of 50% Mg and 50% Zr", "family": "dipole layers between amorphous silica and largely crystalline hafnia", "design": {"dopant": "Zr", "codopant": "Mg", "share": 50}, "added_cations_1e14_per_cm2": {"Mg": 3.63, "Zr": 3.63}, "method": "Learned potentials made this structure. NEP89 quenched the two films, and PET-MAD relaxed them, and then, with every mass set to 25 u, melted the middle of the stack at 5000 K, held it at 3200 K for 4.5 ps, cooled it to 1400 K in 9 ps and then to 100 K, and relaxed it. r²SCAN at 500 eV (PAW, Γ point, dipole correction) then relaxed it for up to 12 steps, towards 0.12 eV/Å. Atoms tagged 0 stayed where the potentials put them, and those tagged 2 moved as one body. The undoped stacks' and crystalline oxides' values were calculated beforehand in the DFT code, with the same PAW files. A threshold shift is the vacuum step of a blank, which is the same stack with a layer of HfO₂, less this stack's.", "check_against_measurements": "This method missed its check: for six elements, differences between mean shifts were 0.32 V off, where 0.25 was allowed and predicting no change gives 0.44. That supports a large change's direction, and not its size. The other quantities are unchecked. No measured shift was compared for Zr.", "limits": "There is no silicon channel, gate metal or fixed charge, and the layer was put at the interface by hand. The potentials have no explicit long-range electrostatics. PET-MAD's energies favour large dipoles more than r²SCAN's do, so it probably exaggerates differences between layers. The slab's free faces can set its gap. The melt's height is fixed by an assumed volume for each oxide, which the added thickness mostly repeats.", "note": "This is one small glass. Its step scatters from glass to glass by 0.6 to 1.2 V, depending on the layer, so only the mean of many is a prediction. A state's shares are as the DFT code divides it among the atoms, and another division would give other shares.", "zero_of_the_shifts": "The blank only adds HfO₂ to HfO₂, which should shift nothing, yet its vacuum step lies 0.26 ± 0.05 V from that of the stack with no layer, for an unknown cause. So the zero of these shifts is unsure by about that much, and those from the blank were mostly more negative than the measured ones. This layer's mean shift is negative from the blank and positive from the stack with no layer, so the calculation doesn't show which way it moves a threshold.", "threshold_shift_of_all_cells_V": {"mean": -0.186, "standard_error": 0.068, "cells": 127, "mean_from_the_stack_with_no_layer": 0.075}, "r2SCAN": {"vacuum_step_hafnia_less_silica_eV": -1.308, "slab_gap_eV": 3.691, "highest_filled_state_shares": {"Si": 0.03, "O": 0.95, "Hf": 0.01, "Mg": 0.01, "Zr": 0.0}, "lowest_empty_state_shares": {"Si": 0.0, "O": 0.46, "Hf": 0.54, "Mg": 0.0, "Zr": 0.0}, "threshold_shift_V": -0.232, "largest_force_left_eV_per_angstrom": 0.116, "dopants": {"Mg": {"effective_coordination_number": 3.97, "oxygen_bond_angstrom": 1.992, "share_of_its_oxygens_on_Si": 0.65, "share_of_its_oxygens_on_Hf": 0.41}, "Zr": {"effective_coordination_number": 5.3, "oxygen_bond_angstrom": 2.09, "share_of_its_oxygens_on_Si": 0.42, "share_of_its_oxygens_on_Hf": 0.53}}, "Si_O_Si_bridges": 40, "oxygens_on_one_Si": 16, "O_O_bonds": 0}, "structure_from_the_learned_potentials": {"cell_angstrom": [10.5, 10.5, 29.0], "elements": "Si O Si O O O O Si Si Si O Si Si O O O O O Si O O O Si Si O O Si O O Si Si O Si O O O O O Si O O Si O O O O O Si Si O O O O Si Si O O O O O O Si Si O O O O Si O Si O O O Hf Hf O Hf Hf O Hf Hf O O O O O O O O O Hf Hf Hf O O O O O O O Hf Hf Hf Hf O O O O Hf O O O Hf O O Hf O O O O O Hf O O O O O Hf O O O O Hf O Hf Hf Hf Hf O O O O O Hf O O Mg O Zr Mg O O Zr O O O O O Zr Mg Zr O Mg O", "tags": "11111001000011011001110101010110000100111000010100101100000111001011101122211121121121111122211112121112121211111212221211212212111211111211122111111111111111111111", "positions_angstrom": [[7.447, 6.781, 9.899], [0.871, 7.331, 11.169], [1.201, 7.174, 12.798], [2.335, 8.305, 13.09], [7.02, 0.646, 9.41], [4.228, 0.771, 6.044], [3.615, 0.023, 8.399], [10.376, 6.521, 10.209], [8.544, 1.323, 6.16], [1.654, 8.799, 6.665], [7.317, 7.693, 6.142], [6.32, 3.353, 6.197], [7.356, 5.971, 14.29], [6.85, 3.161, 10.151], [10.498, 6.438, 8.586], [7.197, 5.489, 10.869], [10.391, 4.951, 10.8], [3.289, 8.769, 6.496], [4.272, 9.977, 7.014], [8.922, 7.212, 10.356], [9.187, 2.349, 11.624], [5.741, 5.757, 14.545], [1.027, 1.058, 5.876], [6.173, 2.022, 9.207], [3.034, 5.487, 8.061], [4.699, 1.836, 9.9], [7.544, 6.204, 6.784], [2.429, 0.39, 14.543], [8.376, 9.32, 8.025], [3.791, 0.693, 10.644], [5.97, 4.386, 10.734], [3.107, 3.1, 7.171], [0.102, 6.146, 7.006], [7.594, 2.522, 5.612], [7.888, 10.376, 5.745], [8.1, 0.093, 12.452], [9.104, 5.886, 6.477], [1.35, 9.315, 8.206], [1.394, 4.087, 10.628], [9.53, 0.1, 10.198], [2.513, 5.283, 10.607], [2.081, 4.222, 7.706], [1.308, 1.248, 7.481], [0.946, 4.78, 6.698], [2.177, 1.953, 5.098], [1.669, 3.029, 11.718], [8.712, 1.345, 7.805], [7.512, 0.911, 13.792], [7.343, 9.203, 6.745], [6.665, 4.953, 6.204], [5.232, 4.179, 12.105], [1.139, 9.95, 5.618], [3.718, 0.783, 12.264], [3.616, 5.776, 9.561], [8.544, 0.18, 8.929], [5.803, 9.532, 7.136], [6.145, 2.661, 7.675], [0.892, 7.412, 6.356], [7.179, 6.339, 8.363], [7.034, 3.477, 16.121], [1.364, 3.64, 9.046], [9.486, 0.818, 11.728], [2.012, 0.276, 8.593], [4.918, 3.121, 5.36], [7.726, 4.671, 13.423], [10.025, 1.533, 5.516], [2.192, 0.726, 10.132], [4.966, 8.318, 10.816], [4.982, 4.917, 9.589], [3.613, 2.255, 5.871], [6.527, 8.028, 10.365], [8.738, 1.358, 14.78], [1.988, 9.658, 22.053], [8.994, 7.987, 23.184], [0.254, 5.55, 21.575], [10.466, 9.08, 19.413], [8.993, 2.636, 20.965], [6.244, 9.458, 16.198], [9.003, 4.561, 22.081], [3.505, 5.151, 17.968], [5.475, 7.762, 19.292], [7.244, 6.742, 23.312], [6.503, 2.085, 13.484], [7.266, 1.155, 20.831], [5.492, 1.594, 22.758], [3.744, 8.883, 19.831], [7.316, 8.944, 19.482], [4.55, 8.733, 15.259], [10.474, 1.353, 16.854], [3.703, 1.086, 20.82], [3.735, 0.259, 22.591], [7.236, 0.258, 22.602], [5.491, 7.995, 23.177], [3.329, 5.449, 16.001], [3.734, 3.648, 20.483], [8.976, 4.135, 17.804], [9.522, 7.027, 17.596], [3.746, 9.181, 23.894], [6.552, 10.183, 14.315], [8.994, 1.591, 22.774], [0.429, 0.562, 18.658], [1.917, 4.542, 14.788], [3.686, 0.26, 18.979], [3.754, 5.553, 21.574], [2.007, 6.79, 17.931], [1.993, 1.595, 22.756], [7.273, 6.253, 19.478], [1.983, 7.088, 21.377], [7.099, 5.094, 17.444], [0.191, 1.116, 20.737], [7.861, 8.562, 16.325], [3.913, 6.284, 19.649], [1.977, 2.66, 20.935], [5.504, 4.567, 22.071], [7.174, 0.724, 16.947], [0.233, 0.257, 22.601], [5.485, 7.087, 21.371], [3.744, 6.74, 23.314], [0.425, 5.582, 15.822], [0.24, 9.177, 23.902], [5.392, 1.593, 19.107], [7.013, 0.415, 18.937], [7.234, 9.18, 23.902], [10.449, 9.359, 15.576], [2.003, 4.565, 22.072], [0.244, 6.736, 23.32], [7.254, 3.636, 20.508], [7.259, 5.551, 21.573], [0.221, 3.634, 20.495], [5.332, 9.726, 18.078], [2.078, 1.662, 19.052], [5.493, 9.66, 22.042], [5.582, 3.739, 13.998], [2.033, 9.799, 18.223], [0.249, 5.306, 17.773], [8.975, 7.687, 19.373], [5.489, 2.68, 20.952], [1.99, 7.99, 23.182], [1.038, 2.757, 14.585], [0.17, 6.305, 19.696], [8.83, 1.497, 18.854], [8.997, 7.084, 21.376], [8.988, 9.654, 22.056], [1.858, 8.01, 19.4], [7.987, 5.948, 15.795], [5.109, 8.393, 12.428], [4.574, 6.844, 15.633], [10.372, 7.388, 13.648], [9.527, 7.62, 15.48], [2.482, 2.094, 13.193], [1.799, 5.721, 13.231], [5.346, 4.382, 18.0], [0.423, 0.668, 14.812], [5.545, 7.016, 17.425], [4.02, 7.287, 10.0], [3.666, 3.394, 14.246], [4.559, 9.788, 10.413], [0.144, 0.416, 12.779], [8.538, 2.26, 16.734], [7.039, 8.847, 12.788], [3.634, 9.598, 13.643], [7.791, 7.431, 13.792], [8.748, 4.137, 11.848], [1.838, 4.126, 18.054]]}, "structure_after_r2SCAN": {"cell_angstrom": [10.5, 10.5, 29.0], "elements": "Si O Si O O O O Si Si Si O Si Si O O O O O Si O O O Si Si O O Si O O Si Si O Si O O O O O Si O O Si O O O O O Si Si O O O O Si Si O O O O O O Si Si O O O O Si O Si O O O Hf Hf O Hf Hf O Hf Hf O O O O O O O O O Hf Hf Hf O O O O O O O Hf Hf Hf Hf O O O O Hf O O O Hf O O Hf O O O O O Hf O O O O O Hf O O O O Hf O Hf Hf Hf Hf O O O O O Hf O O Mg O Zr Mg O O Zr O O O O O Zr Mg Zr O Mg O", "tags": "11111001000011011001110101010110000100111000010100101100000111001011101122211121121121111122211112121112121211111212221211212212111211111211122111111111111111111111", "positions_angstrom": [[7.415, 6.778, 9.9], [0.826, 7.366, 11.118], [1.079, 7.192, 12.749], [2.228, 8.292, 13.066], [7.028, 0.668, 9.423], [4.228, 0.771, 6.044], [3.615, 0.023, 8.399], [10.327, 6.537, 10.188], [8.544, 1.323, 6.16], [1.654, 8.799, 6.665], [7.317, 7.693, 6.142], [6.32, 3.353, 6.197], [7.204, 5.944, 14.205], [6.814, 3.192, 10.156], [10.498, 6.438, 8.586], [7.185, 5.496, 10.877], [10.352, 4.972, 10.781], [3.289, 8.769, 6.496], [4.272, 9.977, 7.014], [8.883, 7.245, 10.331], [9.112, 2.318, 11.585], [5.586, 5.732, 14.435], [1.027, 1.058, 5.876], [6.172, 2.039, 9.211], [3.034, 5.487, 8.061], [4.686, 1.858, 9.884], [7.544, 6.204, 6.784], [2.287, 0.358, 14.502], [8.376, 9.32, 8.025], [3.788, 0.713, 10.624], [5.933, 4.416, 10.746], [3.107, 3.1, 7.171], [0.102, 6.146, 7.006], [7.594, 2.522, 5.612], [7.888, 10.376, 5.745], [8.019, 0.055, 12.344], [9.104, 5.886, 6.477], [1.35, 9.315, 8.206], [1.36, 4.119, 10.621], [9.55, 0.079, 10.17], [2.505, 5.291, 10.607], [2.081, 4.222, 7.706], [1.308, 1.248, 7.481], [0.946, 4.78, 6.698], [2.177, 1.953, 5.098], [1.587, 3.061, 11.725], [8.712, 1.345, 7.805], [7.348, 0.908, 13.614], [7.343, 9.203, 6.745], [6.665, 4.953, 6.204], [5.149, 4.222, 12.088], [1.139, 9.95, 5.618], [3.663, 0.79, 12.241], [3.59, 5.801, 9.553], [8.544, 0.18, 8.929], [5.803, 9.532, 7.136], [6.145, 2.661, 7.675], [0.892, 7.412, 6.356], [7.179, 6.339, 8.363], [6.728, 3.449, 15.897], [1.357, 3.651, 9.046], [9.427, 0.792, 11.683], [2.012, 0.276, 8.593], [4.918, 3.121, 5.36], [7.652, 4.647, 13.384], [10.025, 1.533, 5.516], [2.188, 0.732, 10.126], [4.889, 8.318, 10.772], [4.985, 5.0, 9.592], [3.613, 2.255, 5.871], [6.467, 8.004, 10.38], [8.527, 1.338, 14.661], [1.677, 9.581, 21.876], [8.683, 7.91, 23.007], [-0.056, 5.473, 21.398], [10.157, 9.028, 19.287], [8.681, 2.565, 20.79], [6.058, 9.512, 16.023], [8.692, 4.484, 21.904], [3.232, 5.076, 17.804], [5.184, 7.691, 19.12], [6.934, 6.665, 23.135], [6.357, 2.079, 13.259], [6.951, 1.091, 20.666], [5.181, 1.517, 22.581], [3.444, 8.809, 19.646], [7.033, 8.88, 19.334], [4.373, 8.719, 15.18], [10.198, 1.37, 16.739], [3.388, 0.998, 20.641], [3.424, 0.182, 22.414], [6.925, 0.181, 22.425], [5.18, 7.918, 23.0], [3.105, 5.447, 15.858], [3.419, 3.569, 20.317], [8.663, 4.107, 17.636], [9.349, 7.032, 17.441], [3.436, 9.104, 23.717], [6.359, 10.187, 14.124], [8.684, 1.514, 22.597], [0.127, 0.494, 18.502], [1.727, 4.501, 14.671], [3.389, 0.175, 18.794], [3.444, 5.476, 21.397], [1.727, 6.718, 17.784], [1.682, 1.518, 22.579], [6.994, 6.178, 19.294], [1.672, 7.011, 21.2], [6.752, 5.072, 17.306], [-0.119, 1.045, 20.566], [7.631, 8.569, 16.226], [3.636, 6.201, 19.482], [1.666, 2.574, 20.76], [5.194, 4.49, 21.894], [6.867, 0.757, 16.802], [-0.077, 0.18, 22.424], [5.174, 7.01, 21.194], [3.433, 6.663, 23.138], [0.184, 5.503, 15.655], [-0.071, 9.1, 23.725], [5.087, 1.503, 18.953], [6.72, 0.353, 18.787], [6.923, 9.102, 23.725], [10.221, 9.371, 15.553], [1.693, 4.488, 21.895], [-0.066, 6.659, 23.144], [6.94, 3.566, 20.338], [6.948, 5.474, 21.396], [-0.088, 3.563, 20.32], [5.075, 9.636, 17.913], [1.772, 1.583, 18.885], [5.182, 9.582, 21.865], [5.452, 3.683, 13.982], [1.717, 9.726, 18.057], [-0.036, 5.244, 17.593], [8.688, 7.629, 19.208], [5.175, 2.6, 20.781], [1.68, 7.913, 23.005], [0.875, 2.695, 14.514], [-0.136, 6.233, 19.531], [8.518, 1.459, 18.705], [8.686, 7.006, 21.199], [8.677, 9.577, 21.879], [1.542, 7.947, 19.226], [7.769, 5.95, 15.734], [4.967, 8.331, 12.383], [4.367, 6.818, 15.47], [10.24, 7.444, 13.567], [9.323, 7.625, 15.374], [2.372, 2.05, 13.152], [1.634, 5.718, 13.147], [5.048, 4.245, 17.852], [0.272, 0.66, 14.756], [5.291, 6.85, 17.298], [3.927, 7.348, 9.915], [3.532, 3.343, 14.21], [4.597, 9.827, 10.408], [0.074, 0.377, 12.734], [8.273, 2.254, 16.587], [6.929, 8.805, 12.644], [3.519, 9.6, 13.57], [7.65, 7.406, 13.704], [8.705, 4.114, 11.824], [1.558, 4.064, 17.846]]}, "run_times": ["melt and quench of 2 cells with the learned potential PET-MAD, 64 runs (164 atoms): 2,145 to 4,724 s each on 4 vCPUs (AMD EPYC, Intel Xeon).", "r²SCAN relaxation, 127 runs (164 atoms): 98 to 1,416 s each on 16 vCPUs (AMD EPYC, Intel Xeon).", "HSE06 single point, 4 runs (164 atoms): 370 to 740 s each on 16 vCPUs (AMD EPYC, Intel Xeon)."]}